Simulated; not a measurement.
{"formula": "Ge3N4", "space_group": "P31c", "property": "point defect", "of": {"defect": "Al on Ge's site", "site": ["Ge", "6c", 0.0859, 0.8326, 0.2963]}, "method": {"name": "DD-RSH-CAM supercell at one k-point, with the atoms held where r²SCAN left them after a search in PBEsol, and corrected for its size", "program": "VASP 6.6.1, with our DFT code for the band gap and the permittivities, and pydefect 0.10.1 for the correction", "known_error": "Four deep acceptors' levels were 0.4 to 1.2 eV deeper than measured."}, "notes": ["VASP then ran DD-RSH-CAM on four of the defect's structures and on the perfect cell, with the atoms held. Those are the states that were stable in r²SCAN or might become so, and the hybrid hasn't tested any other charge. The valence-band top is the perfect cell's highest level, moved by r²SCAN's step from its k-point to the true top, and the gap of 4.5 eV is DD-RSH-CAM's by our DFT code. DD-RSH-CAM's share of exact exchange falls from 100% at short range to 21% at long range, which is the inverse of the crystal's electronic permittivity, and is half way between at 0.3 Å.", "Each charge's spin was chosen at a k-point that splits degenerate levels, and in PBEsol unless another came close there, so a higher one may be the true one. Only the nearest neighbours are listed, so longer bonds may be left out.", "The remaining notes are on the crystal's structure and ground state.", "The gap in r²SCAN is typically 20 to 30% too narrow, by our tests."], "caution": "Some of these results are doubtful; see the notes after them.", "values": {"host_band_gap_eV": 4.52, "stable_charges": [1, 0, -1], "transition_levels": [{"charges": "+1/0", "above_valence_band_eV": 0.08, "below_conduction_band_eV": 4.45}, {"charges": "0/-1", "above_valence_band_eV": 1.35, "below_conduction_band_eV": 3.17}]}, "structure": {"cell": {"a": 8.215, "c": 5.94}, "sites": [["Ge", "6c", 0.0823, 0.5115, 0], ["Ge", "6c", 0.0859, 0.8326, 0.2963], ["N", "2a", 0, 0, 0.2972], ["N", "2b", "1/3", "2/3", 0.9391], ["N", "6c", 0.0032, 0.6835, 0.0428], ["N", "6c", 0.0447, 0.3884, 0.2722]], "relaxed_in": "r²SCAN", "starting_structure": "a calculated one from the Materials Project"}, "ground_state": {"method": "r²SCAN", "program": "our DFT code", "energy_above_hull_meV_per_atom": 0, "magnetic_order": "none"}, "notes_on_the_results": {"notes": ["Charges from +1 to −1 were calculated, in a supercell of 84 atoms whose images lie 10.1 Å apart. There, at one mean-value k-point, away from Γ, VASP relaxed ten defect structures with PBEsol, and then, with r²SCAN, the best at each charge that the defect held. A relaxation stops, often at its first step in the second functional, once it is predicted to gain under 4 meV more in the first or 8 meV in the second, and that gain is counted. One that runs out of steps may have up to 50 meV left. The size correction (after Kumagai and Oba) uses a static permittivity of 9.1 to 9.2 by axis. Of two sites it is on the one that is lowest at a charge of −1, by 0.13 eV in PBEsol. Its other charges were started only there, and on another site its levels may differ.", "As the Fermi level rises through the gap, the defect's charge goes from +1 to 0, then −1. (+1/0) lies 0.08 eV above the valence-band top and 4.45 eV below the conduction-band bottom. (0/−1) lies 1.35 eV above the valence-band top and 3.17 eV below the conduction-band bottom.", "Counting from the valence-band top, the study from r²SCAN's energies, in HSE06's gap of 3.8 eV, has (0/−1) at 0.92 eV. That puts (0/−1) 2.88 eV below HSE06's conduction-band bottom. That study's energy at a charge of 0 isn't plain r²SCAN's, whose self-interaction tends to spread a carrier. The trapped hole's energy is taken from its orbital, as calculated in the same structure without that carrier.", "At a charge of −1, it has 4 N at 1.83 Å, where Ge had 4 N at 1.84 Å. At a charge of 0, with one unpaired electron and 60% of the atoms' spin on one N, it has 4 N at 1.81 to 1.89 Å, where Ge had 4 N at 1.84 Å. At a charge of +1, with two unpaired electrons and 52% of the atoms' spin on two N, it has 4 N at 1.82 to 1.86 Å, where Ge had 4 N at 1.84 Å.", "At a charge of +1, DD-RSH-CAM leaves a force of 2.3 eV/Å, net of any in the perfect cell, on an atom, so that state might gain up to some tenths of an eV by relaxing. With self-interaction taken out, the study in r²SCAN traps a hole 0.92 eV from the valence-band top, at a charge of 0. Methods can differ by half an eV or more on such a carrier, even on one structure.", "The level (+1/0) lies so near the valence-band top that the charge +1 may not be stable. In the study in r²SCAN, the last hole at a charge of +1 is bound hardly more deeply, if at all, than one that traps itself in the perfect crystal, which gains perhaps 0.27 eV with its self-interaction avoided. So it may belong or pass to the host, and that charge may not be stable."]}, "run_times": {"this_property": ["Our DFT code, r²SCAN DFPT permittivity and Born charges with their ground state (28 atoms, 80 k-points, further k-points of its own for the field's response): 53 s on 16 vCPUs (AMD EPYC).", "Our DFT code, RPA@r²SCAN dielectric matrix at one q-point with its ground state (28 atoms, 2 k-points, 1,448 empty bands, 150 eV screening cutoff): 38 s on 16 vCPUs (AMD EPYC).", "Our DFT code, DD-RSH-CAM single point (28 atoms, 36 k-points): 85 s on 16 vCPUs (AMD EPYC).", "Our DFT code, DD-RSH-CAM's screened stand-in single point with band energies (28 atoms, 36 k-points, bands at 1 k-point): 2.9 min on 16 vCPUs (AMD EPYC).", "Our DFT code, r²SCAN single point (28 atoms, 36 k-points): 20 s on 4 vCPUs (AMD EPYC).", "Our DFT code, HSE06 single point with band energies (28 atoms, 36 k-points, bands at 1 k-point): 1.8 min on 16 vCPUs (AMD EPYC).", "Our DFT code, r²SCAN single point with band energies (28 atoms, 80 k-points, bands at 4 k-points): 23 s on 4 vCPUs (AMD EPYC).", "Our DFT code, r²SCAN DFPT Γ-point phonons, permittivity and Born charges with their ground state (28 atoms, 80 k-points, further k-points of its own for the field's response): 2.8 min on 16 vCPUs (AMD EPYC).", "pydefect, finite-size charge corrections, 16 runs: 2 to 5 s each on 4 vCPUs (AMD EPYC), summing to 48 s.", "Its runs, timed or not, include those on the perfect crystal, and the semilocal search for the defect's structures."]}}